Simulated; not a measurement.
{"formula": "Pd12Au6In", "space_group": "R-3", "property": "relaxed structure and formation energy", "method": {"name": "r²SCAN", "program": "dft", "known_error": "On alloys and other crystals with few anions or none in our tests, it missed measured formation enthalpies by 0.05 eV per atom and volumes by 1.5% on average. Its competing phases and elements may have used any of our builds. Put on one zero, their energies agreed within 0.13 meV per atom in nine of ten, but about one magnetic run in fifty ended in another state."}, "notes": ["A learned potential took the relaxation's first steps, and DFT finished it. No distortion of lower symmetry was looked for, except any that an order of spins or orbitals brings, so the crystal may be unstable against one.", "The values with spin–orbit coupling rest on a further run, with no atom moved. All the others leave it out.", "The hull is built from a list of measured and predicted phases of these elements, in the same method. Most of those were relaxed by a learned potential and then loosely by DFT, which in a few left the potential's cell as it was.", "In our tests the cohesive energies of 22 transition metals missed by 0.4 eV per atom on average, and a compound carries its elements' errors in proportion.", "The states at the Fermi level are averaged over about 0.1 eV.", "A label such as Pd1 counts that element's sites, in the structure's order.", "The formation energy is relative to fcc Pd (ferromagnetic in r²SCAN, unlike the real metal; the moments lower that metal by about 10 meV per Pd atom), fcc Au and tetragonal In.", "Our list of phases has no other structure of this formula, so none was compared."], "values": {"formation_energy_eV_per_atom": -0.179, "energy_above_hull_meV_per_atom": 4, "cohesive_energy_eV_per_atom": 3.98, "band_gap_eV": 0.0, "states_at_fermi_level_per_eV_per_atom": 0.76, "unenhanced_sommerfeld_coefficient_mJ_per_K2_per_mol_of_atoms": 1.79, "density_g_per_cm3": 14.13, "volume_Å3_per_atom": 15.92, "magnetic_order": "none", "formation_energy_with_spin_orbit_eV_per_atom": -0.186, "band_gap_with_spin_orbit_eV": 0.0, "states_at_fermi_level_with_spin_orbit_per_eV_per_atom": 0.78, "dimensions_of_bonding": 3, "is_polar": false, "nearest_neighbours_Å": {"Pd–Pd": 2.8, "Pd–Au": 2.81, "Pd–In": 2.81}, "neighbours": {"Pd1": "7 Pd at 2.80 to 2.85 Å, 4 Au at 2.81 to 2.85 Å and 1 In at 2.81 Å [cuboctahedron]", "Pd2": "1 In at 2.81 Å, 6 Pd at 2.81 to 2.85 Å and 5 Au at 2.81 to 2.85 Å [cuboctahedron]", "Au": "9 Pd at 2.81 to 2.85 Å and 3 Au (2 at 2.83 and 1 at 2.84 Å) [cuboctahedron]", "In": "12 Pd at 2.81 Å [cuboctahedron]"}, "shortest_distances_of_other_pairs_Å": {"Au–In": 3.98}, "lowest_mixture_of_other_formulas": [{"formula": "Pd8Au2In", "space_group": "C2/m", "share_of_atoms": 0.579, "formation_energy_eV_per_atom": -0.236, "structure_is_by_analogy": true}, {"formula": "PdAu", "space_group": "I4_1/amd", "share_of_atoms": 0.421, "formation_energy_eV_per_atom": -0.111, "structure_is_from": "our own calculations"}], "energy_above_that_mixture_meV_per_atom": 4}, "structure": {"cell": {"a": 12.31, "c": 6.916}, "sites": [["Pd", "18f", 0.0174, 0.1393, 0.6672], ["Pd", "18f", 0.0714, 0.5615, 0.6661], ["Au", "18f", 0.034, 0.279, 0.3331], ["In", "3a", 0, 0, 0]], "relaxed_in": "r²SCAN", "before_relaxation": {"source": "a guess, made by putting other elements into another crystal's structure, and relaxing or resizing it with learned potentials", "space_group": "R-3", "cell": {"a": 12.306, "c": 6.945}, "sites": [["Pd", "18f", 0.0175, 0.1391, 0.6682], ["Pd", "18f", 0.0712, 0.5616, 0.6657], ["Au", "18f", 0.0337, 0.2781, 0.3342], ["In", "3a", 0, 0, 0]]}}, "notes_on_the_results": {"notes": ["The relaxed crystal is itself among the listed phases, one built by analogy with a form of Pd₁₂Au₆Tl.", "No lower state came from starting with parallel or opposed spins."]}, "run_times": {"relaxation_and_ground_state": ["The learned potential PET-MAD, first guess at the structure, which DFT may not use (19 atoms): 11 s on 4 vCPUs (AMD EPYC).", "r²SCAN single point, 3 runs (19 atoms): from 25 s (32 k-points, spin-polarised) to 25 s (108 k-points, light settings) on 4 vCPUs (Intel Xeon), summing to 75 s.", "r²SCAN single point, 9 runs: from 8 s (19 atoms, 5×5×5 k-mesh, spin-polarised, light settings) to 32 s (38 atoms, 54 k-points, spin-polarised, light settings) on 16 vCPUs, summing to 2.6 min.", "r²SCAN relaxation (19 atoms, 135 k-points, 7 steps): 10 s on 16 vCPUs (AMD EPYC).", "r²SCAN single point with band energies (19 atoms, 175 k-points, bands at 146 k-points): 53 s on 16 vCPUs (Intel Xeon).", "r²SCAN single point with density of states (19 atoms, 80 k-points, 640-point k-mesh for the density of states): 37 s on 16 vCPUs (AMD EPYC).", "r²SCAN+SOC single point with density of states (19 atoms, 80 k-points, 640-point k-mesh for the density of states): 2.2 min on 16 vCPUs (Intel Xeon).", "Together these used 1.8 vCPU-hours."]}}